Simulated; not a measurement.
{"formula": "Th4Pt3Au", "space_group": "Imm2", "property": "optical response and colour of a metal", "method": {"name": "r²SCAN", "program": "dft", "known_error": "In our tests on 21 metals, its reflectance near 633 nm missed the measured one by 4 percentage points in the median, but by 19 to 28 in copper, TiN and AuAl₂, and in an earlier test by 38 in VN."}, "notes": ["The spectrum is that of independent particles, without local fields or spin–orbit coupling. The free electrons' damping isn't calculated, but taken as 0.1 eV. The transitions between bands are smeared by 0.1 eV, and their lifetimes, which would smooth peaks and dips, are left out.", "A reflectance is a flat surface's at normal incidence, and the colour is that of its mirror reflection in daylight. They and ε are means over polarisations. The film is free-standing and has that mean ε, and the sunlight is AM1.5G. The sphere is far smaller than the wavelength, and a value for a range is a mean over photon energy. The dip is the lowest clear local minimum from 390 to 750 nm, and its place is only rough.", "The lowest plasmon is taken as the first energy at which ε₁ rises through zero with an ε₂ under 2, or under 5 if that zero is sharp. The strongest peak of energy loss can lie far higher. Over 8 eV ε₁ often grazes zero, so the plasmon can be many eV wide, and another zero could have counted. Its energy hasn't been tested against measurement."], "values": {"unscreened_plasma_energy_of_free_electrons_eV": 4.28, "least_unscreened_plasma_energy_over_polarisations_eV": 3.85, "polarisation_of_plasmon_and_onset": "along a", "lowest_plasmon_eV": 13.74, "interband_onset_eV": null, "reflectance_percent": {"450 nm": 40, "550 nm": 55, "633 nm": 58, "650 nm": 58}, "permittivity_at_633_nm": {"ε1": -5.6, "ε2": 16}, "dip_in_reflectance": {"wavelength_nm": 410, "reflectance_percent": 35}, "interband_ε2": {"0.5 eV": 77, "0.75 eV": 43, "1 eV": 35, "1.25 eV": 28, "1.5 eV": 23, "2 eV": 15, "3 eV": 8.3, "5 eV": 9.9}, "plasmonic_quality_−ε1/ε2_at_633_nm": 0.35, "colour_CIELAB": {"L*": 79, "a*": -3, "b*": 14, "C*": 14}, "sunlight_absorbed_by_an_opaque_piece_percent": 40, "daylight_through_a_10_nm_film_percent": 32, "width_of_hyperbolic_range_eV": 0.0, "absorption_of_a_small_sphere_in_water_um2_per_um3": {"400 to 700 nm": 22, "700 to 1350 nm": 5.5}, "mean_interband_ε2_from_800_to_2500_nm": 37}, "structure": {"cell": {"a": 3.983, "b": 8.979, "c": 11.267}, "sites": [["Th", "2a", 0, 0, 0], ["Th", "2b", 0, 0.5, 0.0026], ["Th", "4d", 0, 0.2601, 0.2734], ["Pt", "2a", 0, 0, 0.7308], ["Pt", "4d", 0, 0.25, 0.538], ["Au", "2b", 0, 0.5, 0.7257]], "relaxed_in": "r²SCAN", "starting_structure": "a guess, made by putting other elements into another crystal's structure, and relaxing or resizing it with learned potentials"}, "ground_state": {"method": "r²SCAN", "program": "dft", "energy_above_hull_meV_per_atom": 0, "magnetic_order": "none"}, "notes_on_the_results": {"notes": ["The free electrons' plasma energy is 4.28 eV (4.7 along a, 4.2 along b and 3.9 along c). The plasmon is given for light polarised along a, where the crystal conducts best. That polarisation's ε₁ first rises through zero at 2.70 eV, but with an ε₂ of 8.0 that is too damped to count as a plasmon. The lowest zero that is sharp, or has little loss, is the plasmon at 13.74 eV.", "Up to 8 eV, the mean ε₂ of the transitions between bands has a local peak of 11 at 4.2 eV. For light polarised along a, the ε₂ of the transitions between bands is already over 1 at 0.3 eV, the lowest energy that is looked at, so no onset is given. A clear window, in which it stays under 1 just above the plasmon, is looked for only where the plasmon lies under 5 eV.", "At 633 nm, by axis, ε is −6.8 + 15i along a, −1.4 + 14i along b and −8.7 + 20i along c. Depending on the polarisation, it reflects 60% along a, 50% along b and 63% along c, a contrast of 14 points by the unrounded values.", "Between 0.5 and 5 eV, a small sphere of it in water absorbs with its most prominent peak at 2.71 eV, where its cross-section for each volume is 32 μm² per μm³ and ε is −2.6 + 6.8i for the polarisation that absorbs most. By 5 eV that cross-section has risen further, to 47. The sphere's plasmon needs ε₁ near −3.5 and a small ε₂.", "From 5.17 eV to 5.96 eV, ε₁ is negative for one polarisation and positive for another, and that is the widest of several such stretches. But to count as hyperbolic it has to be larger in size than ε₂ in both, and no such range is 0.05 eV wide. Within that stretch it comes nearest at 5.56 eV, where ε is 1.1 + 9.5i along a, −2.2 + 10i along b and 1.5 + 8.4i along c."]}, "run_times": {"this_property": ["r²SCAN single point with independent-particle optics (8 atoms, 288 k-points, 72-point k-mesh for the optics, 181 bands, k·p interpolation between the k-points): 77 s on 4 vCPUs (AMD EPYC)."]}}